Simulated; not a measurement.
{"formula": "Sm3Co6Sn5", "space_group": "Immm", "property": "altermagnetism and spin splitting", "method": {"name": "r²SCAN", "program": "our DFT code", "known_error": "Its classing of a given order agreed with a second analysis for all 137 antiferromagnets in our tests, so it is as sure as the calculated order and structure."}, "notes": ["The class leaves out the moments of the 4f electrons that are held in the core, and so holds only while those have no order of their own.", "The values leave out spin–orbit coupling.", "The remaining notes are on the crystal's structure and ground state.", "Sm is calculated as trivalent, with its 4f electrons held in the core, so their moment and levels are left out. Its PAW file is pslibrary's, regenerated with an added f projector that was set by agreement with VASP.", "r²SCAN puts the magnetic metals Cr, Fe and Co too low in energy beside many of their compounds, so one that has been made can seem unstable, most of all where that element is among its competing phases.", "The ground state's values with spin–orbit coupling are our DFT code's without it, plus the changes that VASP finds in r²SCAN, since our DFT code can't add it with our PAW files that hold 4f electrons in the core.", "r²SCAN can give a metal moments that are too large, or that the real one lacks, and can choose the wrong order."], "values": {"is_altermagnet_without_4f_moments": false, "largest_spin_moment_within_a_sphere_without_4f_moments_μB": 1.91, "best_other_order_less_best_altermagnet_meV_per_magnetic_atom": -102}, "structure": {"cell": {"a": 4.268, "b": 9.911, "c": 12.644}, "sites": [["Sm", "2a", 0, 0, 0], ["Sm", "4i", 0, 0, 0.317], ["Co", "4h", 0, 0.207, 0.5], ["Co", "8l", 0, 0.2747, 0.1069], ["Sn", "2d", 0.5, 0, 0.5], ["Sn", "8l", 0, 0.3426, 0.3228]], "relaxed_in": "r²SCAN", "starting_structure": "a calculated one from the Materials Project"}, "ground_state": {"method": "r²SCAN", "program": "our DFT code", "energy_above_hull_meV_per_atom": 83, "magnetic_order_without_4f_moments": "antiferromagnetic"}, "notes_on_the_results": {"notes": ["In the calculated order, spins are parallel out to 4.10 Å, and opposed in all of the Co2–Co2 pairs at 4.23 Å and in none of the Co1–Co1 pairs at 4.27 Å. An element's sites are numbered as they come in the structure. The real crystal's pattern can be another.", "It isn't an altermagnet, since a translation takes one spin's atoms to the other's, which makes the two spins' bands the same at every k-point. Of the orders that were searched, the best altermagnet lies 102 meV per Co higher. That compares the best order of each sort on the structure and k-points of the search's rougher runs, and so leaves out what each gains by relaxing."]}}